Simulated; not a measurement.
{"formula": "HfTaNb6", "space_group": "Amm2", "property": "Bader charges", "method": {"name": "r²SCAN, with Bader's analysis of the density", "program": "our DFT code", "known_error": "In our tests on over 100 crystals, our DFT code's and VASP's mean charges of an element differed by 0.01 e in the median, and by about 0.3 e at most, in perchlorates, where our DFT code's match a calculation with all the electrons."}, "notes": ["A Bader charge is not an oxidation state: in a salt it's usually smaller, and in an alloy it also counts how the atoms share the space.", "Our own script averages the atoms' charges, and gives any maximum of the density on a bond between two like atoms of a non-metal or metalloid to those atoms.", "Electrons between the atoms, as in an electride, count as an atom's unless the density has a maximum there.", "The values leave out spin–orbit coupling."], "values": {"mean_charges_e": {"Hf": 0.77, "Ta": -0.32, "Nb": -0.08}, "mean_basin_volumes_Å3": {"Hf": 16.2, "Ta": 20.3, "Nb": 18.6}}, "structure": {"cell": {"a": 4.627, "b": 6.722, "c": 9.512}, "sites": [["Hf", "2a", 0, 0, 0], ["Ta", "2b", 0.5, 0, 0.2344], ["Nb", "2a", 0, 0, 0.4899], ["Nb", "2b", 0.5, 0, 0.7492], ["Nb", "4d", 0, 0.2448, 0.7438], ["Nb", "4e", 0.5, 0.2334, 0.4927]], "relaxed_in": "r²SCAN", "starting_structure": "a calculated one from the Alexandria database"}, "ground_state": {"method": "r²SCAN", "program": "our DFT code", "energy_above_hull_meV_per_atom": 38, "magnetic_order": "none"}, "run_times": {"this_property": ["Our DFT code, r²SCAN single point with Bader charges (8 atoms, 648 k-points): 51 s on 4 vCPUs (AMD EPYC)."]}}